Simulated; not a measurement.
{"material": "P6₃/m Ti₃Se₄(11-20) on P6/mmm ScB₂(11-20)", "family": "joints between two conductors", "design": {"substrate": "ScB2", "film": "Ti3Se4", "fit": 1}, "method": "One abrupt interface between two stoichiometric slabs in vacuum, at 0 K, with the film strained to the substrate. Indices are on the axes of each space group's standard setting. Each crystal was relaxed beforehand in r²SCAN+rVV10 in VASP. The learned potential PET-MAD ranked its faces and endings, and with D3 chose the arrangement, and but for magnetic metals and some other magnets set the film's thinning and inner displacements and each slab's far face, which DFT holds as they are. r²SCAN+rVV10 in our DFT code (PAW, 480 eV, dipole correction) relaxed up to 6 Å on each side of the interface, and the same atoms of each slab alone, for up to three pairs of endings. The values are those of the pair with the highest work of separation less the cost of its two cuts, which is the potential's less what the bare slabs gain in DFT.", "check_against_measurements": {"summary": "The works were compared with published values for 30 pairs. The 6 pairs of solid elements, whose values rest on estimated surface energies, were 0.27 J/m² off (root mean square), but the 24 of a metal on a carbide, nitride or boride, mostly measured as liquid drops and then raised by 28% (the median by which the solid metals' calculated surface energies exceed their liquids' measured surface tensions), were 1.3 J/m² too high on average, and their differences hardly beat predicting none (1.15 against 1.26 J/m²). The work functions of 41 faces, nearly all of elements, were 0.31 eV off, and 0.11 eV too low on average. Works between other compounds, and the distance, are unchecked. About a fifth of the library was added after this comparison: most of its magnets, ordered alloys and semimetals, every crystal of over 24 atoms, and those with Pr, Nd or a noble gas.", "properties": {"work of separation": {"bar": "missed, with an error in a change of 1.18 J/m², against a bar of 0.45 and 1.44 for predicting no change", "least_change_taken_as_resolved": "1.45 J/m²"}, "contact potential": {"bar": "missed, with an error in a change of 0.41 eV, against a bar of 0.30 and 0.82 for predicting no change", "least_change_taken_as_resolved": "0.45 eV"}}}, "warnings": ["Nothing tests how far the two crystals would react in time, or whether this interface could be grown. Other faces, endings or oxygen contents can give very different values."], "caution": "Some of these results are doubtful; see the notes after them.", "substrate": {"formula": "ScB2", "space_group": "P6/mmm", "lattice_lengths_A": [3.143, 3.143, 3.53], "face": "(11-20)", "cells_in_the_ending": 1, "outer_planes_before_relaxing": "ScB₂, ScB₂ at 1.6 Å", "on_the_relaxed_bare_face": "each element's outermost atom lies at a depth of 0.0 Å for Sc and 0.3 Å for B", "bare_work_function_eV": 3.79}, "film": {"formula": "Ti3Se4", "space_group": "P6_3/m", "lattice_lengths_A": [9.857, 9.857, 3.568], "face": "(11-20)", "cells_in_the_ending": 1, "outer_planes_before_relaxing": "Se, Ti at 0.8 Å, TiSe at 1.2 Å, TiSe₂ at 1.9 Å (the cut goes through a plane of Se₂, and leaves it partly filled, with Se)", "on_the_relaxed_bare_face": "each element's outermost atom lies at a depth of 0.0 Å for Se and 1.1 Å for Ti", "note": "The lattice lengths are the unstrained crystal's, and the bare levels the strained film's.", "bare_work_function_eV": 4.55}, "fit": "1 cell of Ti₃Se₄(11-20) on 3 of ScB₂(11-20), with [0001] along [0001], in 57.6 Å² and 114 atoms; the film is strained by −1.1% and −4.3% in the plane and +1.9% along its normal", "values": {"work_of_separation_J_per_m2": 1.77, "shortest_distance_across_A": 2.12, "contact_potential_eV": 0.76}, "standard_errors": {}, "definitions": {"work_of_separation_J_per_m2": "The energy to part the interface into two relaxed slabs, with the film still strained.", "shortest_distance_across_A": "The shortest distance between an atom of the substrate and one of the film.", "contact_potential_eV": "The film's work function less the substrate's, on the bare faces that join."}, "search": ["the learned potential PET-MAD, with D3's dispersion, relaxed 32 placings, and has a work of separation of 1.80 J/m² for this one", "ScB₂ ends, before relaxing and in one cell of its face, in ScB₂, ScB₂ at 1.6 Å", "Ti₃Se₄ ends, before relaxing and in one cell of its face, in Se, Ti at 0.8 Å, TiSe at 1.2 Å, TiSe₂ at 1.9 Å (the cut goes through a plane of Se₂, and leaves it partly filled, with Se)"], "other_endings": [], "bonding": "shortest distance across 2.12 Å (Se–B, the film's atom first); contacts within 1.17 times their covalent radii and 0.7 Å of both atoms' shortest: Se–B 3.5 per nm² at 2.12–2.18 Å, Ti–B 10.4 per nm² at 2.13–2.53 Å, Se–Sc 10.4 per nm² at 2.65–2.86 Å, Ti–Sc 6.9 per nm² at 3.04–3.28 Å", "structure": {"cell_A": [[3.53, 0.0, 0.0], [0.0, 16.333, 0.0], [0.0, 0.0, 40.96]], "symbols": "Sc B B Sc B B Sc B B Sc B B Sc B B Sc B B Sc B B Sc B B Sc B B Sc B B Sc B B Sc B B Sc B B Sc B B Sc B B Sc B B Sc B B Sc B B Sc B B Sc B B Sc B B Sc B B Sc B B Sc B B Se Ti Ti Se Se Ti Se Se Ti Se Se Ti Ti Se Se Ti Ti Se Se Ti Se Se Ti Se Se Ti Ti Se Se Ti Ti Se Se Ti Se Se Ti Se Se Ti Ti Se", "substrate_atoms": 72, "positions_from_the_learned_potential_A": [[0.0, 2.72, 6.81], [1.77, 0.81, 7.04], [1.77, 4.63, 7.04], [0.0, 0.0, 8.49], [1.77, 3.6, 8.41], [1.76, 1.84, 8.42], [0.0, 2.72, 9.99], [1.76, 0.91, 10.01], [1.77, 4.53, 10.01], [0.0, 0.0, 11.56], [1.76, 3.63, 11.56], [1.76, 1.81, 11.56], [3.53, 2.71, 13.11], [1.76, 0.89, 13.13], [1.76, 4.53, 13.1], [3.53, 16.33, 14.7], [1.76, 3.61, 14.65], [1.76, 1.8, 14.68], [3.53, 2.71, 16.22], [1.76, 0.89, 16.27], [1.76, 4.52, 16.17], [3.53, 16.3, 17.86], [1.76, 3.58, 17.65], [1.76, 1.86, 17.75], [0.0, 8.16, 6.81], [1.77, 6.25, 7.04], [1.77, 10.08, 7.04], [0.0, 5.44, 8.49], [1.77, 9.05, 8.41], [1.76, 7.28, 8.42], [0.0, 8.17, 9.99], [1.76, 6.35, 10.01], [1.77, 9.98, 10.01], [0.0, 5.44, 11.56], [1.76, 9.07, 11.56], [1.76, 7.26, 11.56], [3.53, 8.18, 13.1], [1.76, 6.35, 13.1], [1.76, 10.0, 13.13], [3.53, 5.44, 14.63], [1.76, 9.1, 14.65], [1.76, 7.27, 14.62], [3.53, 8.18, 16.15], [1.76, 6.33, 16.17], [1.76, 10.03, 16.3], [3.53, 5.52, 17.65], [1.76, 8.94, 17.6], [1.76, 7.36, 17.51], [0.0, 13.61, 6.81], [1.77, 11.7, 7.04], [1.77, 15.52, 7.04], [0.0, 10.89, 8.49], [1.77, 14.49, 8.41], [1.76, 12.73, 8.42], [0.0, 13.61, 9.99], [1.76, 11.8, 10.01], [1.77, 15.42, 10.01], [0.0, 10.89, 11.56], [1.76, 14.52, 11.56], [1.76, 12.7, 11.56], [3.53, 13.61, 13.14], [1.76, 11.8, 13.14], [1.76, 15.42, 13.13], [3.53, 10.91, 14.72], [1.76, 14.51, 14.7], [1.76, 12.71, 14.73], [3.53, 13.62, 16.3], [1.76, 11.8, 16.36], [1.76, 15.42, 16.27], [3.53, 10.78, 17.95], [1.76, 14.53, 17.73], [1.76, 12.83, 17.81], [0.0, 7.03, 34.15], [1.77, 8.62, 33.08], [1.76, 5.87, 32.55], [3.53, 14.61, 32.72], [0.01, 10.44, 33.34], [3.53, 12.36, 31.78], [3.53, 4.15, 31.98], [1.76, 7.68, 30.79], [1.76, 14.71, 30.9], [1.76, 1.08, 30.78], [1.76, 12.22, 30.1], [3.53, 5.92, 30.11], [0.0, 2.61, 29.77], [1.76, 4.36, 29.0], [3.53, 15.1, 29.03], [1.77, 0.52, 28.28], [1.76, 13.66, 27.88], [3.53, 6.96, 27.76], [0.0, 1.97, 27.26], [0.0, 4.53, 27.06], [3.53, 12.12, 26.95], [1.76, 15.48, 26.05], [1.76, 6.74, 25.93], [1.76, 9.3, 25.73], [1.76, 4.3, 25.24], [3.53, 13.94, 25.12], [3.53, 10.85, 24.68], [1.76, 12.62, 23.71], [3.53, 6.9, 24.04], [1.76, 8.65, 23.33], [1.76, 5.29, 22.9], [3.52, 15.04, 21.65], [3.53, 10.07, 22.27], [3.52, 12.55, 21.64], [3.53, 3.56, 22.11], [1.76, 7.36, 21.17], [1.76, 14.5, 19.96], [1.76, 0.96, 19.76], [1.76, 11.93, 19.81], [3.53, 5.68, 20.81], [3.53, 2.79, 19.3], [1.76, 4.64, 19.42]], "relaxed_positions_A": [[0.0, 2.72, 6.81], [1.77, 0.81, 7.04], [1.77, 4.63, 7.04], [0.0, 0.0, 8.49], [1.77, 3.6, 8.41], [1.76, 1.84, 8.42], [0.0, 2.72, 9.99], [1.76, 0.91, 10.01], [1.77, 4.53, 10.01], [0.0, 0.0, 11.56], [1.76, 3.63, 11.56], [1.76, 1.81, 11.56], [3.53, 2.72, 13.13], [1.76, 0.9, 13.15], [1.76, 4.54, 13.13], [3.53, 16.34, 14.73], [1.76, 3.63, 14.69], [1.76, 1.82, 14.72], [3.53, 2.71, 16.29], [1.76, 0.9, 16.32], [1.76, 4.54, 16.23], [3.53, 16.25, 17.99], [1.76, 3.6, 17.7], [1.76, 1.87, 17.81], [0.0, 8.16, 6.81], [1.77, 6.25, 7.04], [1.77, 10.08, 7.04], [0.0, 5.44, 8.49], [1.77, 9.05, 8.41], [1.76, 7.28, 8.42], [0.0, 8.17, 9.99], [1.76, 6.35, 10.01], [1.77, 9.98, 10.01], [0.0, 5.44, 11.56], [1.76, 9.07, 11.56], [1.76, 7.26, 11.56], [3.53, 8.18, 13.13], [1.76, 6.35, 13.12], [1.76, 10.0, 13.13], [3.53, 5.44, 14.69], [1.76, 9.09, 14.67], [1.76, 7.28, 14.66], [3.53, 8.2, 16.2], [1.76, 6.35, 16.23], [1.76, 10.04, 16.32], [3.53, 5.53, 17.76], [1.76, 8.97, 17.61], [1.76, 7.39, 17.57], [0.0, 13.61, 6.81], [1.77, 11.7, 7.04], [1.77, 15.52, 7.04], [0.0, 10.89, 8.49], [1.77, 14.49, 8.41], [1.76, 12.73, 8.42], [0.0, 13.61, 9.99], [1.76, 11.8, 10.01], [1.77, 15.42, 10.01], [0.0, 10.89, 11.56], [1.76, 14.52, 11.56], [1.76, 12.7, 11.56], [3.53, 13.62, 13.14], [1.76, 11.8, 13.13], [1.76, 15.43, 13.13], [3.53, 10.91, 14.73], [1.76, 14.53, 14.68], [1.76, 12.71, 14.69], [3.53, 13.62, 16.27], [1.76, 11.81, 16.29], [1.76, 15.43, 16.27], [3.53, 10.94, 18.09], [1.76, 14.49, 17.68], [1.76, 12.77, 17.67], [0.0, 6.87, 34.65], [1.77, 8.46, 33.58], [1.76, 5.71, 33.05], [3.53, 14.44, 33.21], [0.01, 10.27, 33.84], [3.53, 12.2, 32.28], [3.53, 3.98, 32.47], [1.76, 7.52, 31.28], [1.76, 14.55, 31.4], [1.76, 0.92, 31.28], [1.76, 12.06, 30.59], [3.53, 5.76, 30.61], [0.0, 2.45, 30.27], [1.76, 4.2, 29.49], [3.53, 14.93, 29.53], [1.77, 0.36, 28.77], [1.76, 13.49, 28.37], [3.53, 6.8, 28.25], [0.0, 1.81, 27.75], [0.0, 4.37, 27.56], [3.53, 11.96, 27.45], [1.76, 15.32, 26.54], [1.76, 6.58, 26.42], [1.77, 9.14, 26.23], [1.76, 4.14, 25.73], [3.53, 13.78, 25.62], [3.53, 10.74, 25.19], [1.76, 12.51, 24.1], [3.53, 6.66, 24.54], [1.76, 8.38, 23.86], [1.76, 5.17, 23.32], [3.53, 14.55, 21.21], [3.53, 9.82, 22.87], [3.53, 12.14, 21.87], [3.53, 3.5, 22.39], [1.76, 7.21, 21.62], [1.76, 13.68, 19.64], [1.76, 1.02, 19.81], [1.76, 11.16, 20.34], [3.53, 5.58, 21.04], [3.53, 2.79, 19.33], [1.76, 4.66, 19.54]], "largest_force_eV_per_A": 0.041}, "notes_on_the_results": {"warnings": ["The joined cell has rearranged, moving an atom of Se in Ti₃Se₄ by 2.1 Å, and another search could end elsewhere."]}, "run_times": ["structure search with the learned potential PET-MAD and D3 (114 atoms): 262 s on 16 vCPUs (AMD EPYC).", "r²SCAN+rVV10 relaxation of a slab in our DFT code, 3 runs (42 to 114 atoms): 83 to 592 s each on 16 vCPUs (Intel Xeon).", "r²SCAN+rVV10 single point of a slab in our DFT code, 3 runs (42 to 114 atoms): 94 to 174 s each on 16 vCPUs (Intel Xeon)."]}